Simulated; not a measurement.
{"formula": "Ba2MgSi2O7", "space_group": "C2/c", "property": "point defect", "of": {"defect": "N on O's site", "site": ["O", "4e", 0, 0.3343, 0.25]}, "method": {"name": "HSE06 supercell at one k-point, with the atoms held where r²SCAN left them after a search in PBEsol, and corrected for its size", "program": "VASP 6.6.1, with our DFT code for the band gap and the permittivities, and pydefect 0.10.1 for the correction"}, "notes": ["Each charge's spin was chosen at a k-point that splits degenerate levels, and in PBEsol unless another came close there, so a higher one may be the true one. Only the nearest neighbours are listed, so longer bonds may be left out.", "The remaining notes are on the crystal's structure and ground state.", "The gap in r²SCAN is typically 20 to 30% too narrow, by our tests."], "caution": "Some of these results are doubtful; see the notes after them.", "values": {"host_band_gap_eV": 6.25, "stable_charges": [1, 0, -1], "transition_levels": [{"charges": "+1/0", "above_valence_band_eV": 0.8, "below_conduction_band_eV": 5.45}, {"charges": "0/-1", "above_valence_band_eV": 2.29, "below_conduction_band_eV": 3.96}]}, "structure": {"cell": {"a": 8.429, "b": 10.739, "c": 8.463, "beta": 110.77}, "sites": [["Ba", "8f", 0.2264, 0.0437, 0.4742], ["Mg", "4e", 0, 0.7417, 0.25], ["Si", "8f", 0.1145, 0.2835, 0.1367], ["O", "4e", 0, 0.3343, 0.25], ["O", "8f", 0.0291, 0.3523, 0.9551], ["O", "8f", 0.1105, 0.1337, 0.132], ["O", "8f", 0.1983, 0.1567, 0.7673]], "relaxed_in": "r²SCAN", "starting_structure": "a calculated one from the Materials Project"}, "ground_state": {"method": "r²SCAN", "program": "our DFT code", "energy_above_hull_meV_per_atom": 0, "magnetic_order": "none"}, "notes_on_the_results": {"notes": ["Charges from +1 to −1 were calculated, in a supercell of 72 atoms whose images lie 9.6 Å apart. There, at one mean-value k-point, away from Γ, VASP relaxed twelve defect structures with PBEsol, and then, with r²SCAN, the best at each charge that the defect held. A relaxation stops, often at its first step in the second functional, once it is predicted to gain under 4 meV more in the first or 8 meV in the second, and that gain is counted. One that runs out of steps may have up to 50 meV left. The size correction (after Kumagai and Oba) uses a static permittivity of 7.3 to 9.7 by axis. Of three sites it is on the one that is lowest at a charge of −1, by 0.87 and 0.96 eV in PBEsol. Its other charges were started only there, and on another site its levels may differ. Of the four sites that O has, only three were calculated.", "VASP then ran HSE06 on three of the defect's structures and on the perfect cell, with the atoms held. Those are the states that were stable in r²SCAN or might become so, and the hybrid hasn't tested any other charge. The valence-band top is the perfect cell's highest level, moved by r²SCAN's step from its k-point to the true top, and the gap of 6.3 eV is HSE06's by our DFT code.", "As the Fermi level rises through the gap, the defect's charge goes from +1 to 0, then −1. (+1/0) lies 0.80 eV above the valence-band top and 5.45 eV below the conduction-band bottom. (0/−1) lies 2.29 eV above the valence-band top and 3.96 eV below the conduction-band bottom.", "Counting from the valence-band top, the study from r²SCAN's energies, in the same gap, has (+1/0) at 0.97 eV; (0/−1) at 2.38 eV.", "At a charge of −1, it has 2 Si at 1.67 Å, where O had 2 Si at 1.67 Å. At a charge of 0, with one unpaired electron and 69% of the atoms' spin on one N, it has 2 Si at 1.71 Å, where O had 2 Si at 1.67 Å. At a charge of +1, with two unpaired electrons and 63% of the atoms' spin on one N, it has 2 Si at 1.76 Å, where O had 2 Si at 1.67 Å.", "HSE06 often makes so wide a gap too narrow, by a few tenths of an eV or, in the widest, by over 2 eV, so levels may lie further from one edge or both than is given, and one just inside the true gap may be missed.", "Another form of this crystal is 1 meV per atom lower, so this one may be unstable to a distortion that this supercell can't hold."], "on_the_method": {"known_error": "Only two deep acceptors' levels were checked, which were 0.06 and 0.13 eV deeper than measured."}}, "run_times": {"this_property": ["Our DFT code, r²SCAN single point (24 atoms, 30 k-points): 12 s on 4 vCPUs (AMD EPYC).", "Our DFT code, HSE06 single point with band energies (24 atoms, 18 k-points, bands at 1 k-point): 72 s on 16 vCPUs (AMD EPYC).", "Our DFT code, r²SCAN single point with band energies (24 atoms, 63 k-points, bands at 4 k-points): 9 s on 16 vCPUs (AMD EPYC).", "Our DFT code, r²SCAN DFPT Γ-point phonons, permittivity and Born charges with their ground state (24 atoms, 30 k-points, further k-points of its own for the field's response): 49 s on 16 vCPUs (AMD EPYC).", "pydefect, finite-size charge corrections, 13 runs: 2 to 3 s each on 4 vCPUs (AMD EPYC), summing to 29 s.", "Its runs, timed or not, include those on the perfect crystal, and the semilocal search for the defect's structures."]}}